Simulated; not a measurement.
{"formula": "La2Rh3Ge", "space_group": "R-3m", "property": "plasma frequency and Fermi velocity", "method": {"name": "r²SCAN", "program": "The DFT code and BoltzTraP2 26.3.1", "known_error": "In our tests on 28 metals, its plasma frequencies missed the measured ones by 13% in the median and were mostly too high, most of all in the magnets Fe and FeSn, at 1.7 and 2.6 times the measured."}, "notes": ["BoltzTraP2 interpolated the bands from 518 irreducible k-points. The sums over the Fermi surface are at 300 K, without spin–orbit coupling. The plasma frequency is Drude's, unscreened. All electrons are taken to have one mean free path λ, which isn't calculated. Correlations that make electrons heavier are left out."], "values": {"plasma_frequency_eV": 4.43, "rms_fermi_velocity_1e5_m_per_s": 5.55, "resistivity_times_mean_free_path_1e-16_ohm_m2": 14.3, "lowest_plasma_frequency_eV": 3.97, "highest_plasma_frequency_eV": 5.24, "resistivity_times_mean_free_path_along_best_axis_1e-16_ohm_m2": 10.9, "resistivity_times_mean_free_path_along_worst_axis_1e-16_ohm_m2": 16.9}, "structure": {"cell": {"a": 5.73, "c": 12.011}, "sites": [["La", "6c", 0, 0, 0.3681], ["Rh", "9d", 0.5, 0, 0.5], ["Ge", "3a", 0, 0, 0]], "relaxed_in": "r²SCAN", "starting_structure": "a calculated one from the Open Quantum Materials Database"}, "ground_state": {"method": "r²SCAN", "program": "dft", "energy_above_hull_meV_per_atom": 16, "magnetic_order": "none"}, "notes_on_the_results": {"notes": ["The plasma frequency is 3.97 eV in the ab plane and 5.24 along c, with a root mean square of 4.43. On their own k-mesh, these sums have 0.46 states per eV and atom at the Fermi level.", "The resistivity times λ is 16.9 × 10⁻¹⁶ Ω m² in the ab plane and 10.9 along c, with a harmonic mean of 14.3."]}, "run_times": {"this_property": ["r²SCAN single point with band energies, 2 runs (6 atoms, 500 k-points): 11 s (bands at 77 k-points) and 22 s (bands at 231 k-points) on 4 vCPUs (AMD EPYC).", "r²SCAN single point with band energies, 3 runs (6 atoms, 500 k-points): from 9 s (bands at 518 k-points) to 11 s (bands at 320 k-points) on 16 vCPUs (AMD EPYC), summing to 30 s.", "BoltzTraP2, band interpolation and Boltzmann transport, 3 runs (6 atoms): from 4 s (5 bands, 77 irreducible k-points) to 5 s (5 bands, 518 irreducible k-points) on 4 vCPUs (Intel Xeon), summing to 14 s.", "Together these used 11 vCPU-minutes."]}}